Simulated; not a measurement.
{"property": "capture of carriers at a defect's level", "host": "monoclinic ZrO₂", "formula": "ZrO2", "space_group": "P2_1/c", "defect": "C on a site of O", "symbol": "C_O", "level": "(-1/-2)", "lies_on": "site 1 of O's 2 kinds (4 Zr at a mean 2.21 Å in the crystal)", "series": ["Capture at the levels of C_O in monoclinic ZrO₂", "Capture at the (-1/-2) level of C_O in monoclinic ZrO₂, alone and with a neighbouring defect", "Capture at the (-1/-2) level of defects on a site of O in monoclinic ZrO₂", "Capture at the (-1/-2) level of C on an anion's site, in several hosts"], "method": "Every value is calculated by DFT, and not measured, in our plane-wave PAW DFT code. Each is under its method's name: the screened hybrid HSE06; DD-r²SCAN, which is r²SCAN with a share of 1/ε∞ = 0.206 of unscreened exact exchange; the middle-range hybrid HISS; or plain r²SCAN, whose gap is too narrow. The cell has 144 sites, on r²SCAN's lattice, with one mean-value k-point and smooth cutoffs centred on 510 eV (HSE06 and HISS) and 540 eV (DD-r²SCAN and r²SCAN). Each charge's start came from a search of many sites, shapes and spins in r²SCAN and HSE06, on an earlier build. HSE06 relaxed those starts. To find two states that a downhill path joins, one charge's structure is then given the other charge and relaxed. Each method relaxed both states at those spins, and followed each along the line through the minima, with closed shells kept unpolarised. Lower electronic states were searched for at both minima's structures, and not at the other points. The points take a looser SCF tolerance than the default, which moved a test's energy by under 0.2 meV. Where the carrier leaves its orbital on the defect, the difference of the two curves is extended as a straight line. Levels have Kumagai and Oba's correction (Phys. Rev. B 89, 195205), and count from that method's own band edges. The ions beyond the cell are added, as a second vibration that a point charge displaces, to the relaxation energies, Huang–Rhys factors, light, barriers and cross-sections. Cross-sections follow Alkauskas, Yan and Van de Walle (Phys. Rev. B 90, 075202), on each method's anharmonic curves. All take HSE06's electron–phonon coupling with the bands within 26 meV of the edge, uncorrected for the cell's charge, and a point charge's Sommerfeld factor at HSE06's harmonic mean mass. That analysis is by our own code. There is no spin–orbit coupling, dispersion term, vibrational entropy or narrowing of the gap by vibrations.", "lab_check": {"result": "This kind missed most of the marks that were set before it was compared with measurements. Only its levels passed. The figures are HSE06's, mostly for Si, Ge and GaN, and no gate oxide or silicon nitride was checked.", "levels": "Passed in HSE06 and DD-r²SCAN, and missed in the other two. 55 of 57 were found, and missed by 0.13 eV on average (10% of the gap), and by up to 0.67. DD-r²SCAN's missed by 0.13, HISS's by 0.18 and r²SCAN's by 0.28. Differences within a host missed by 0.14 eV, which is 90% of their mean size, though those over 0.2 eV had the right sign in 93% of pairs. The only three in oxides (Ga₂O₃ and ZnO) were all about 0.4 eV too shallow (34 to 71% of their depth). HSE06's gaps of GaN and AlN are 8% too narrow, and the other hybrids' 5 to 16% too wide. Oxides' gaps may be further off.", "relaxation_energies": "Missed. 20 were too large by 0.17 eV on average (53% of the measured mean), as an offset and not a factor, and the other hybrids' were larger still. In GaN about 0.07 eV of that comes from how the measured ones are defined. Changes within a host were good to 28%, and those over 0.1 eV had the right sign in 96% of pairs. Ten phonon energies were 37% too low, largely as they leave out the ions beyond the cell.", "light": "Missed. All 16 energies were too low, by 0.45 eV on average (17%; DD-r²SCAN's missed by 12% and HISS's by 11%) and by up to 1.3 in ZnO, though changes over 0.2 eV within a host all had the right sign. Ten widths in GaN were within 11% on average, but their order was unreliable.", "cross_sections": "Missed badly. 30 of 44 got a value. The 16 that release under three times their relaxation energy were off by a median factor of 10, and by up to 10⁵. The other 14 were off by a median factor of about 6,000, and by up to 10¹⁰ or more, nearly all too low, as were all 7 at attractive centres.", "barriers": "Missed. The cross-sections' own had a value for only 11, which missed by 0.02 eV on average, or as much as their size. Of the 16 classical barriers on the curves, 8 were under 0.1 eV, and the rest were 0.12 to 2.3 eV. So a high barrier or a small cross-section here doesn't show that the real capture is slow."}, "known_error": "A random sample, of 69 levels of 25 defects, was repeated in HSE06 in a cell about twice as large, at one k-point. In gaps over 2 eV the levels moved by 0.3% of the gap on average, the relaxation energies by 1.5% of their mean and the barriers by 5% of theirs. In narrower gaps those were 1.3%, 7% and 27%, the last mostly in a few cases. Cross-sections typically moved under twofold, but at worst by over 10⁵ (in Ge). By the later, fuller set of those repeats, about one in nine distances between the minima, and one in seven Huang–Rhys factors, moved by 10% or more. Searching 26 crossings in all coordinates changed their barriers by about 20% of their mean, and lowered 5 by over 0.1 eV. In a small cell, VASP's HSE06 repeated 172 sums of the two relaxation energies to 0.3% of their mean in the wider gaps, and to 0.5% in the narrower. In one more it ended in another electronic state, and was 55% higher. A barrier that rests on an extended curve is rough. Searching 61 defects again, with three times the random moves, found a lower state at 7 of their 183 stable charges (4%).", "definitions": "Q is the mass-weighted distance along the straight line from the higher charge's minimum (x = 0) to the lower's (x = 1). A charge's relaxation energy is its energy at the other's structure above its own minimum. Its phonon energy is from the cell's curvature along Q about that minimum, and its Huang–Rhys factor counts the phonons in its relaxation. A barrier on the curves is the least classical energy at which the two states meet, with the carrier at its band's edge. Tunnelling or a crossing off the line can make a real activation energy far lower, and a repulsive centre's field adds to it. Marcus's is (released − λ)²/4λ, for the mean relaxation energy λ, where the two are within twofold. A capture is inverted if it releases more than the final charge's relaxation energy. Light's energies are vertical ones, between the level and that band's edge. They're given where they lie in the gap and both charges keep the carrier on the defect, and don't show that it glows. A width is at half height, for a Gaussian. It takes one vibration along the line for all those in the cell, and so is narrower than they would give wherever soft and stiff ones both take part. A cross-section is for direct capture by many phonons alone, into one final structure, and is the coefficient over √(3kT/m), with the density-of-states mass. It leaves out capture through excited or hydrogen-like states, other vibrations, Auger capture and light, so a real one can be far larger. The carrier is taken to be in its band, though many oxides trap holes by themselves. A host's atom between the sites, with an empty site beside it, has sometimes just swung aside by about 1 Å, with its bonds whole. A small v is a vacancy.", "notes_with_values_in_HSE06_unless_they_name_another_method": ["In this host HSE06 traps a hole with no defect, about 0.18 eV from its band's edge. So a defect binds one only by as much as its level is deeper than that."], "band_gap_eV": {"HSE06": 5.29, "DD-r²SCAN": 6.01, "HISS": 6.14, "r²SCAN": 4.15}, "level_above_valence_band_eV": {"HSE06": 2.79, "DD-r²SCAN": 3.25, "HISS": 3.49, "r²SCAN": 2.1}, "distance_between_the_minima_u½Å": {"HSE06": 1.9, "DD-r²SCAN": 1.91, "HISS": 1.92, "r²SCAN": 1.84}, "longest_move_of_an_atom_Å": {"HSE06": 0.11, "DD-r²SCAN": 0.11, "HISS": 0.11, "r²SCAN": 0.1}, "part_of_each_relaxation_energy_from_ions_beyond_the_cell_eV": 0.27, "states": [{"charge": -1, "net_spin_μB": 1, "structure_in_HSE06": "One C lies on a 4-fold site of O, with 4 Zr at 2.17 to 2.28 Å and 4 O at 2.68 to 2.69 Å.", "relaxation_energy_eV": {"HSE06": 0.92, "DD-r²SCAN": 0.95, "HISS": 1.0, "r²SCAN": 0.85}, "phonon_energy_meV": {"HSE06": 39, "DD-r²SCAN": 39, "HISS": 40, "r²SCAN": 38}, "Huang_Rhys_factor": {"HSE06": 20.0, "DD-r²SCAN": 20.0, "HISS": 21.0, "r²SCAN": 19.0}}, {"charge": -2, "net_spin_μB": 0, "structure_in_HSE06": "One C lies on a 4-fold site of O, with 4 Zr at 2.11 to 2.16 Å and 3 O at 2.64 to 2.73 Å.", "relaxation_energy_eV": {"HSE06": 0.94, "DD-r²SCAN": 0.96, "HISS": 1.01, "r²SCAN": 0.87}, "phonon_energy_meV": {"HSE06": 40, "DD-r²SCAN": 41, "HISS": 42, "r²SCAN": 39}, "Huang_Rhys_factor": {"HSE06": 20.0, "DD-r²SCAN": 20.0, "HISS": 21.0, "r²SCAN": 18.0}}], "electron_capture": {"reaction": "C_O(-1) + e⁻ → C_O(-2)", "centre": "repulsive", "energy_released_eV": {"HSE06": 2.5, "DD-r²SCAN": 2.76, "HISS": 2.65, "r²SCAN": 2.05}, "Marcus's_barrier_eV": {"HSE06": 0.66, "DD-r²SCAN": 0.85, "HISS": 0.67, "r²SCAN": 0.41}, "emitted_light_eV": {"HSE06": 1.56, "DD-r²SCAN": 1.79, "HISS": 1.64, "r²SCAN": 1.18}, "its_width_at_0_K_eV": {"HSE06": 0.52, "DD-r²SCAN": 0.53, "HISS": 0.54, "r²SCAN": 0.5}, "absorbed_light_that_frees_the_carrier_eV": {"HSE06": 3.43, "DD-r²SCAN": 3.71, "HISS": 3.65, "r²SCAN": 2.9}, "direct_multiphonon_cross_section_at_300_K_cm²": {"HSE06": 1.1e-22, "DD-r²SCAN": 3.4e-24, "HISS": 6.5e-23, "r²SCAN": 1.6e-20}, "its_range_among_the_hybrids_in_decades": 1.5, "in_HSE06": {"coupling_eV_per_u½Å": 0.021, "coupling_taken_at": "C_O(-2)", "Sommerfeld_factor_at_300_K": 0.012, "coefficient_at_300_K_cm³_per_s": 7.4e-16, "cross_section_cm²": {"150 K": 4.5e-24, "450 K": 1.6e-21}, "its_activation_energy_near_300_K_eV": 0.15}}, "hole_capture": {"reaction": "C_O(-2) + h⁺ → C_O(-1)", "centre": "attractive", "energy_released_eV": {"HSE06": 2.79, "DD-r²SCAN": 3.25, "HISS": 3.49, "r²SCAN": 2.1}, "barrier_rests_on_an_extended_curve_in": "HSE06, DD-r²SCAN, HISS and r²SCAN", "Marcus's_barrier_eV": {"HSE06": 0.92, "DD-r²SCAN": 1.38, "HISS": 1.53, "r²SCAN": 0.45}, "emitted_light_eV": {"HSE06": 1.86, "DD-r²SCAN": 2.3, "HISS": 2.49, "r²SCAN": 1.25}, "its_width_at_0_K_eV": {"HSE06": 0.52, "DD-r²SCAN": 0.52, "HISS": 0.54, "r²SCAN": 0.5}, "absorbed_light_that_frees_the_carrier_eV": {"HSE06": 3.73, "DD-r²SCAN": 4.22, "HISS": 4.5, "r²SCAN": 2.97}, "doubts_on_the_cross_section": "In HSE06 the capture releases over three times its relaxation energy, where one vibration gives far too little, and other routes usually take over. The coupling along the line is very weak, as it is where symmetry forbids it, so other vibrations, or a band just past the edge, may carry the capture. An attractive centre often captures much faster through its hydrogen-like states.", "direct_multiphonon_cross_section_at_300_K_cm²": {"HSE06": 1.8e-24, "DD-r²SCAN": "under 1e-24", "HISS": "under 1e-24", "r²SCAN": 1.6e-20}, "in_HSE06": {"coupling_eV_per_u½Å": 0.0009, "coupling_taken_at": "C_O(-1)", "Sommerfeld_factor_at_300_K": 26.0, "coefficient_at_300_K_cm³_per_s": 1.1e-17, "cross_section_cm²": {"150 K": "under 1e-24", "450 K": 1.5e-23}, "its_activation_energy_near_300_K_eV": 0.1}}, "agreement_between_methods": {"the_level_lies": {"in the gap's upper half": "HSE06, DD-r²SCAN, HISS and r²SCAN"}, "the_lower_barrier_on_the_curves_is": {"the electron's": "HSE06, DD-r²SCAN, HISS and r²SCAN"}, "the_electron's_capture_is": {"inverted": "HSE06, DD-r²SCAN, HISS and r²SCAN"}, "the_hole's_capture_is": {"inverted": "HSE06, DD-r²SCAN, HISS and r²SCAN"}, "range_of_λ_among_the_hybrids_as_percent_of_its_mean": 8}, "atoms_in_HSE06": {"orbital_that_takes_the_carrier": "By Löwdin's projections at x = 0.5 and one k-point, which can make like atoms differ, it has 52% on C1 (mostly p), 12% on Zr4 (mostly d), 6% on Zr2 (mostly d) and 6% on Zr1 (mostly d), and 1% on the half of the atoms that is furthest from the defect.", "bonds_and_near_distances_that_change_most_Å_from_-1_to_-2": ["Zr4–C1 2.277 → 2.163", "Zr3–C1 2.238 → 2.143", "Zr3–O7 2.115 → 2.199", "Zr2–C1 2.191 → 2.115", "Zr4–O5 2.085 → 2.156", "O6–Zr1 2.188 → 2.251"], "columns": "atom | place at x = 0, in Å from the defect's middle | move to x = 1, in Å | moments at x = 0 and 1, in μB | Bader charges likewise", "nearest_atoms": ["C1 | 0.00 0.00 0.00 | 0.07 0.01 0.05 | 0.54 0.00 | -1.54 -1.88", "Zr1 | -0.60 1.55 -1.39 | 0.03 -0.09 0.04 | 0.04 0.00 | 2.60 2.57", "Zr2 | 1.64 -1.10 -0.94 | -0.05 0.03 0.01 | 0.06 0.00 | 2.60 2.55", "Zr3 | -1.02 -1.55 1.25 | 0.05 0.07 -0.06 | 0.03 0.00 | 2.64 2.59", "Zr4 | 1.21 1.04 1.62 | -0.05 -0.02 0.00 | 0.14 0.00 | 2.63 2.57", "O1 | 0.55 2.61 0.26 | 0.02 0.04 0.01 | 0.02 0.00 | -1.39 -1.39", "O2 | 2.48 -0.41 0.92 | 0.04 0.02 0.00 | 0.01 0.00 | -1.33 -1.33", "O3 | 0.51 -0.07 -2.64 | 0.02 0.01 -0.04 | 0.03 0.00 | -1.38 -1.38", "O4 | -0.35 -0.06 2.67 | -0.03 -0.01 0.08 | 0.03 0.00 | -1.39 -1.39", "O5 | 2.92 2.18 1.96 | 0.02 0.01 0.00 | 0.01 0.00 | -1.34 -1.34", "O6 | -1.38 2.18 -3.34 | 0.00 -0.01 0.01 | 0.00 0.00 | -1.34 -1.34", "O7 | -2.24 -3.12 1.98 | 0.01 0.02 0.01 | 0.00 0.00 | -1.34 -1.34"]}, "curves_in_HSE06": {"columns": "x | Q in u½Å | the cell's energy in eV above its own minimum, of C_O(-1) | of C_O(-2). Brackets mark a point that the curve leaves out, as one charge's electrons are changing their state there or before it, and a dash one that wasn't obtained.", "points": ["-2.03 | -3.87 | 2.596 | 5.536", "-1.49 | -2.83 | 1.397 | 3.852", "-0.97 | -1.84 | 0.597 | 2.480", "-0.46 | -0.88 | 0.138 | 1.407", "0.00 | 0.00 | 0.000 | 0.670", "0.25 | 0.48 | 0.041 | 0.381", "0.50 | 0.95 | 0.163 | 0.171", "0.75 | 1.43 | 0.367 | 0.043", "1.00 | 1.90 | 0.654 | 0.000", "1.45 | 2.76 | 1.373 | 0.145", "1.91 | 3.64 | (2.360) | 0.607", "2.38 | 4.52 | – | 1.408", "2.85 | 5.43 | – | 2.609"]}, "host_crystal": {"primitive_cell_Å": ["5.1534 0.0000 -0.0098", "0.0000 5.2249 0.0000", "-0.8617 0.0000 5.2606"], "supercell_matrix": [[-1, -2, -1], [1, -2, 1], [-2, 1, 1]], "nearest_image_Å": 12.5, "means_over_directions_in_r²SCAN": {"optical_permittivity": 4.86, "static_permittivity": 20.1, "mean_longitudinal_optical_phonon_meV": 87}, "masses_of_one_band_and_valley_in_HSE06": {"electron": {"density_of_states": 3.1, "harmonic_mean": 1.4}, "hole": {"density_of_states": 3.3, "harmonic_mean": 2.6}}}, "notes_on_the_results": {"notes_with_values_in_HSE06_unless_they_name_another_method": ["C_O(-1) is never the lowest charge (a negative U), by at least 0.20 eV: +3 and -2 are equal at 2.99 eV from the valence band's edge, though their lowest states and its own aren't all on one kind of site."]}, "run_times": ["HSE06 relaxation and search for lower electronic states in our DFT code, 3 runs (144 atoms): 23 to 31 s each on one H100.", "HSE06 in our DFT code: both charges' relaxations, the points of both curves, and the searches for lower electronic states (144 atoms): 206 s on one H100.", "HSE06 relaxation of the perfect supercell, and band edges in the primitive cell, in our DFT code (144 atoms): 16 s on one H200.", "HSE06 electron–phonon couplings with the band edges in our DFT code (144 atoms): 133 s on one H100.", "DD-r²SCAN in our DFT code: both charges' relaxations, the points of both curves, and the searches for lower electronic states (144 atoms): 376 s on one H100.", "DD-r²SCAN relaxation of the perfect supercell, and band edges in the primitive cell, in our DFT code (144 atoms): 24 s on one H200.", "HISS in our DFT code: both charges' relaxations, the points of both curves, and the searches for lower electronic states (144 atoms): 307 s on one H100.", "HISS relaxation of the perfect supercell, and band edges in the primitive cell, in our DFT code (144 atoms): 33 s on one H200.", "r²SCAN in our DFT code: both charges' relaxations, the points of both curves, and the searches for lower electronic states (144 atoms): 886 s on 32 vCPUs (AMD EPYC 9755).", "r²SCAN relaxation of the perfect supercell, and band edges in the primitive cell, in our DFT code (144 atoms): 12 s on 32 vCPUs (AMD EPYC)."]}